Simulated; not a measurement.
{"material": "amorphous In₈₂Zn₁₂Si₆ oxide", "family": "amorphous oxide semiconductors", "design": {"base": "In", "second": "Si", "second_percent": 6, "third": "Zn", "third_percent": 12, "fourth": null, "fourth_percent": 0}, "nominal_atomic_percent": {"In": 33.2, "O": 59.51, "Si": 2.43, "Zn": 4.86}, "method": "One cell of this glass, which learned potentials quenched from the melt and DFT then relaxed. One cell's values scatter about the glass's. Springs kept the hot anions from pairing. So fast a quench leaves more disorder than a real glass has, and the composition may really crystallise or unmix. VASP then calculated the cells in r²SCAN+rVV10 at one k-point, without spin. A cell counts as relaxed if no force is over 0.15 eV/Å. A learned potential proposes how the ions follow a strain or a field, and directions in which it slides are pinned. That can leave one cell's modulus a fifth too high. The moduli are Voigt's averages, an upper bound. Neighbours are counted within 1.32 times the cation's usual distance to its three nearest anions, and their means are over the cations. The mean bond length averages each kind of bond's median. The formation energy is from the elements' crystals and molecules, whose runs had their own cutoff and k-meshes, with no correction. The electrons' responses are plain r²SCAN's. The spectrum is of independent electrons on a finer mesh, with the empty bands raised by HSE06's shift. Tauc's line is fitted where α is 30,000 to 200,000 per cm, and no gap is given where it ends well below the cells' lowest transitions. The index is at 633 nm, from ε∞ in a finite field, with that spectrum's dispersion.", "check_against_measurements": {"summary": "Against measurements on dense films and bulk glasses of oxides and oxynitrides, this method's mean error, and its root-mean-square error in a change, were: density 1% low and 5% (45 cases); Young's modulus 18% low and 21% (29 cases); index 1% high and 3% (34 cases); dielectric constant κ 3% low and 37% (76 cases); Tauc gap 13% low and 23% (31 cases, and 1 with no value). Over amorphous materials of all sorts, they were 1% high and 2% for 50 bond lengths, and 1% high and 13% for 53 coordination numbers. No formation energy or thermal conductivity was compared.", "properties": {"density": {"bar": "met", "least_change_taken_as_resolved": "12%"}, "Young's modulus": {"bar": "missed, with an error in a change of 21% (23% among films), against a bar of 11% and 64% for predicting no change", "least_change_taken_as_resolved": "26%"}, "refractive index": {"bar": "missed, with an error in a change of 4.1% among films, against a bar of 3.5% and 19% for predicting no change", "least_change_taken_as_resolved": "7%"}, "dielectric constant κ": {"bar": "missed, with an error in a change of 37% (45% among films), against a bar of 15% and 90% for predicting no change", "least_change_taken_as_resolved": "57%"}, "mean bond length": {"bar": "missed, with an error in a change of 2.7% among films, against a bar of 2% and 22% for predicting no change", "least_change_taken_as_resolved": "4%"}, "mean coordination number": {"bar": "missed, with an error in a change of 13% (15% among films), against a bar of 10% and 69% for predicting no change", "least_change_taken_as_resolved": "17%"}}}, "atoms_in_the_cell": {"In": 32, "O": 59, "Si": 3, "Zn": 5}, "density_g_per_cm3": 6.396, "youngs_modulus_gpa": 98.807, "mean_coordination": 5.375, "mean_bond_length_angstrom": 2.11, "formation_energy_ev_per_atom": -1.872, "bulk_modulus_gpa": 95.724, "shear_modulus_gpa": 37.202, "failures": [], "structure_from_the_learned_potential": {"cubic_cell_side_angstrom": 10.944, "positions_angstrom": {"In": [[8.944, 3.406, 0.523], [2.079, 3.69, 7.169], [1.08, 10.812, 0.73], [0.075, 6.727, 6.661], [3.914, 4.715, 1.527], [1.786, 0.289, 6.019], [4.596, 10.224, 4.924], [3.099, 8.201, 1.75], [9.905, 0.659, 3.412], [4.8, 1.529, 7.92], [6.568, 6.524, 1.271], [0.338, 8.905, 9.171], [9.188, 8.758, 0.737], [8.185, 0.641, 9.752], [0.78, 6.121, 0.561], [5.665, 9.772, 0.0], [0.313, 1.5, 8.619], [4.3, 2.444, 4.289], [7.075, 4.539, 3.798], [7.385, 1.623, 5.224], [8.065, 6.737, 6.165], [5.809, 3.696, 10.089], [0.079, 8.599, 3.578], [9.662, 9.922, 6.439], [4.893, 4.89, 6.438], [8.103, 3.655, 8.156], [5.347, 7.245, 4.099], [6.555, 9.564, 7.388], [9.882, 5.376, 2.892], [10.223, 3.48, 5.396], [3.261, 9.652, 8.492], [8.728, 6.687, 9.231]], "O": [[3.077, 3.693, 3.242], [8.728, 2.559, 6.6], [2.89, 0.7, 7.826], [3.821, 8.607, 3.731], [2.141, 9.385, 10.236], [0.724, 2.116, 6.51], [0.49, 4.212, 3.702], [0.363, 10.547, 7.713], [6.645, 2.085, 8.944], [6.113, 4.743, 8.133], [10.321, 10.242, 10.55], [2.421, 3.525, 0.635], [6.374, 5.956, 5.376], [9.145, 5.52, 7.552], [1.628, 7.468, 7.955], [7.656, 1.784, 0.938], [8.912, 5.204, 4.747], [9.249, 8.155, 5.171], [5.179, 0.578, 0.892], [8.026, 4.843, 1.973], [0.199, 10.408, 4.846], [1.04, 7.231, 4.824], [10.436, 7.331, 10.337], [7.06, 7.54, 7.975], [3.129, 9.431, 6.351], [9.896, 8.126, 7.743], [8.398, 10.792, 4.862], [6.072, 3.33, 5.106], [6.151, 8.886, 5.421], [6.028, 1.484, 3.223], [3.642, 6.082, 5.122], [9.44, 9.708, 2.586], [3.202, 0.718, 4.483], [5.406, 5.554, 2.771], [7.652, 10.056, 10.935], [0.39, 1.344, 2.071], [1.459, 9.328, 2.113], [7.989, 4.585, 10.033], [1.727, 1.287, 10.321], [10.693, 4.359, 1.085], [5.775, 0.56, 6.276], [8.264, 10.594, 7.869], [5.479, 3.167, 1.199], [3.936, 2.766, 9.523], [7.061, 7.752, 2.944], [9.518, 2.226, 9.574], [4.919, 8.13, 0.885], [2.34, 6.185, 10.206], [5.24, 5.57, 10.795], [1.361, 3.37, 9.075], [3.882, 3.004, 6.424], [4.095, 7.623, 8.713], [8.99, 2.463, 3.9], [5.249, 10.285, 8.901], [0.66, 4.836, 6.289], [7.739, 7.447, 10.855], [10.432, 7.173, 2.077], [3.264, 5.327, 7.856], [2.392, 6.223, 2.057]], "Si": [[2.803, 6.605, 8.743], [6.109, 1.693, 1.583], [2.436, 2.751, 10.169]], "Zn": [[5.677, 6.532, 9.044], [1.227, 3.087, 2.235], [7.921, 9.119, 3.921], [2.097, 5.357, 4.046], [2.778, 7.796, 5.465]]}}, "structure_relaxed_by_dft": {"cubic_cell_side_angstrom": 10.93, "positions_angstrom": {"In": [[8.952, 3.361, 0.559], [2.095, 3.692, 7.162], [1.036, 10.811, 0.72], [0.11, 6.723, 6.635], [3.912, 4.706, 1.555], [1.776, 0.305, 5.987], [4.61, 10.228, 4.876], [3.08, 8.202, 1.74], [9.82, 0.698, 3.369], [4.788, 1.515, 7.927], [6.555, 6.486, 1.278], [0.312, 8.894, 9.144], [9.144, 8.723, 0.738], [8.206, 0.599, 9.737], [0.79, 6.123, 0.553], [5.622, 9.739, 10.909], [0.329, 1.499, 8.595], [4.29, 2.453, 4.296], [7.11, 4.506, 3.809], [7.359, 1.615, 5.26], [8.085, 6.737, 6.172], [5.814, 3.664, 10.108], [0.06, 8.622, 3.57], [9.645, 9.921, 6.406], [4.919, 4.885, 6.444], [8.107, 3.617, 8.173], [5.35, 7.219, 4.103], [6.526, 9.53, 7.386], [9.881, 5.397, 2.88], [10.214, 3.493, 5.391], [3.224, 9.656, 8.463], [8.723, 6.621, 9.23]], "O": [[3.057, 3.692, 3.258], [8.733, 2.549, 6.595], [2.849, 0.73, 7.811], [3.841, 8.606, 3.707], [2.109, 9.391, 10.216], [0.716, 2.137, 6.492], [0.47, 4.199, 3.688], [0.356, 10.53, 7.686], [6.649, 2.052, 8.955], [6.127, 4.718, 8.145], [10.265, 10.23, 10.516], [2.421, 3.537, 0.642], [6.4, 5.942, 5.379], [9.162, 5.472, 7.548], [1.649, 7.487, 7.936], [7.676, 1.728, 1.006], [8.939, 5.229, 4.754], [9.244, 8.162, 5.131], [5.174, 0.551, 0.904], [8.031, 4.836, 1.976], [0.179, 10.446, 4.81], [1.054, 7.253, 4.801], [10.422, 7.311, 10.303], [7.067, 7.518, 7.977], [3.138, 9.45, 6.326], [9.878, 8.097, 7.696], [8.371, 10.792, 4.842], [6.071, 3.324, 5.11], [6.152, 8.867, 5.405], [5.998, 1.408, 3.262], [3.656, 6.083, 5.133], [9.409, 9.722, 2.556], [3.19, 0.729, 4.466], [5.416, 5.522, 2.796], [7.611, 9.989, 10.873], [0.283, 1.396, 1.995], [1.452, 9.351, 2.114], [7.988, 4.543, 10.055], [1.721, 1.292, 10.314], [10.684, 4.373, 1.068], [5.749, 0.55, 6.275], [8.243, 10.568, 7.836], [5.495, 3.134, 1.246], [3.94, 2.756, 9.527], [7.04, 7.759, 2.91], [9.519, 2.209, 9.568], [4.894, 8.087, 0.862], [2.348, 6.205, 10.193], [5.218, 5.533, 10.803], [1.363, 3.381, 9.065], [3.895, 3.001, 6.428], [4.116, 7.637, 8.699], [8.914, 2.507, 3.897], [5.215, 10.293, 8.874], [0.717, 4.852, 6.232], [7.733, 7.384, 10.843], [10.422, 7.195, 2.057], [3.282, 5.329, 7.852], [2.385, 6.22, 2.062]], "Si": [[2.822, 6.619, 8.729], [6.112, 1.649, 1.622], [2.434, 2.757, 10.162]], "Zn": [[5.682, 6.512, 9.059], [1.206, 3.096, 2.216], [7.881, 9.12, 3.909], [2.076, 5.352, 4.082], [2.799, 7.806, 5.446]]}}, "run_times": ["melt and quench on the learned potential PET-MAD-S 1.6 (with VASP's single points, to correct its pressure), 6 runs (97 to 101 atoms): 2,549 to 4,234 s each on 16 vCPUs (AMD EPYC, Intel Xeon).", "r²SCAN+rVV10 relaxation in VASP, 6 runs (97 to 101 atoms): 665 to 2,763 s each on 16 vCPUs (AMD EPYC, Intel Xeon).", "r²SCAN response to a field in VASP, 4 runs (97 to 101 atoms): 1,372 to 3,222 s each on 16 vCPUs (AMD EPYC, Intel Xeon).", "r²SCAN+rVV10 force constants in VASP, 4 runs (97 to 101 atoms): 1,038 to 2,069 s each on 16 vCPUs (AMD EPYC, Intel Xeon).", "r²SCAN+rVV10 elastic constants in VASP, 6 runs (97 to 101 atoms): 1,788 to 3,777 s each on 16 vCPUs (AMD EPYC, Intel Xeon).", "HSE06 levels in VASP, 4 runs (97 to 101 atoms): 190 to 901 s each on 16 vCPUs (AMD EPYC, Intel Xeon).", "r²SCAN optical spectrum in VASP, 4 runs (97 to 101 atoms): 1,478 to 2,340 s each on 16 vCPUs (AMD EPYC, Intel Xeon)."]}